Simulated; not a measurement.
{"formula": "IrAgZn2", "space_group": "P4/mmm", "property": "Bader charges", "method": {"name": "r²SCAN, with Bader's analysis of the density", "program": "our DFT code", "known_error": "In our tests on over 100 crystals, our DFT code's and VASP's mean charges of an element differed by 0.01 e in the median, and by about 0.3 e at most, in perchlorates, where our DFT code's match a calculation with all the electrons."}, "notes": ["A Bader charge is not an oxidation state: in a salt it's usually smaller, and in an alloy it also counts how the atoms share the space.", "Our own script averages the atoms' charges, and gives any maximum of the density on a bond between two like atoms of a non-metal or metalloid to those atoms.", "Electrons between the atoms, as in an electride, count as an atom's unless the density has a maximum there.", "The values leave out spin–orbit coupling."], "structure": {"cell": {"a": 4.34, "c": 3.031}, "sites": [["Ir", "1a", 0, 0, 0], ["Ag", "1c", 0.5, 0.5, 0], ["Zn", "2e", 0, 0.5, 0.5]], "relaxed_in": "r²SCAN", "starting_structure": "a calculated one from the Alexandria database"}, "values": {"mean_charges_e": {"Ir": -0.86, "Ag": -0.13, "Zn": 0.49}, "mean_basin_volumes_Å3": {"Ir": 19.5, "Ag": 15.8, "Zn": 10.9}}, "ground_state": {"method": "r²SCAN", "program": "our DFT code", "energy_above_hull_meV_per_atom": 56, "magnetic_order": "none"}, "run_times": {"this_property": ["Our DFT code, r²SCAN single point with Bader charges (4 atoms, 3,630 k-points): 31 s on 4 vCPUs (Intel Xeon)."]}}